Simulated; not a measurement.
{"formula": "Mg2NiIr3Si4", "space_group": "P-4m2", "property": "orbital make-up of the electronic states", "method": {"name": "r²SCAN, with Löwdin's projections of the states", "program": "our DFT code", "known_error": "In our tests on 61 crystals, our DFT code and VASP agreed within 0.05 eV on a centre and 1 point on a share nine times in ten, but another choice of orbitals often changes a share by 10 to 60% of itself, and typically moves a centre by 0.1 eV, or by 0.3 for an early metal's d and 0.7 for a metal's p."}, "notes": ["Our DFT code projects the states on free atoms' orbitals, made orthogonal by Löwdin's method, and our own script averages over energy, so counts and shares are approximate.", "A shell's centre is the mean energy of the middle 80% of its filled states, over all its element's atoms, and its marks are the means around their 10% and 90% points. Its count includes its share of the bonds, so a formally empty shell has one too.", "Energies are from the Fermi level, and states are counted down to −12 eV, or −17 for Si 3p. A shell may have gaps between its marks, so its centre is a mean and needn't be a level. Weight in a distant band can pull a mark far out, and the centre too.", "Densities of states are of both spins, and are converged to about 5%, except beside narrow peaks and in dips. Those at the Fermi level are averaged over about 0.1 eV, so beside a steep edge they take in its tail.", "The rest of the states lies in shells that aren't named, such as most elements' outer s, or in no orbital, as between the atoms. Most metals' empty p shells aren't projected on, so their neighbours' counts and shares take in part of that weight.", "These states are calculated without spin–orbit coupling, which would split Ir 5d."], "structure": {"cell": {"a": 3.813, "c": 10.405}, "sites": [["Mg", "2g", 0, 0.5, 0.2417], ["Ni", "1a", 0, 0, 0], ["Ir", "1b", 0.5, 0.5, 0], ["Ir", "2g", 0, 0.5, 0.6398], ["Si", "1c", 0.5, 0.5, 0.5], ["Si", "1d", 0, 0, 0.5], ["Si", "2g", 0, 0.5, 0.8683]], "relaxed_in": "r²SCAN", "starting_structure": "a calculated one from the Alexandria database"}, "values": {"filled_shells": {"Ni 3d": {"electrons_per_atom": 8.9, "centre_eV": -2.63, "lower_mark_eV": -4.6, "upper_mark_eV": -1.6}, "Ir 5d": {"electrons_per_atom": 8.3, "centre_eV": -3.99, "lower_mark_eV": -6.5, "upper_mark_eV": -1.8}, "Si 3p": {"electrons_per_atom": 3.0, "centre_eV": -4.85, "lower_mark_eV": -8.2, "upper_mark_eV": -1.3}}, "states_at_the_fermi_level_per_eV_per_atom": 0.37, "mean_states_per_eV_per_atom_in_ranges_from_the_fermi_level": {"−1.5 to 0 eV": 0.3, "−0.3 to 0 eV": 0.35, "0 to 0.3 eV": 0.37, "0 to 1.5 eV": 0.41}, "shares_at_the_fermi_level_percent": {"Si 3p": 38, "Ir 5d": 31, "Ni 3d": 9, "the rest": 22}, "states_at_the_fermi_level_per_eV_per_atom_of_its_element": {"Ni 3d": 0.34, "Ir 5d": 0.39, "Si 3p": 0.35}}, "ground_state": {"method": "r²SCAN", "program": "our DFT code", "energy_above_hull_meV_per_atom": 54, "magnetic_order": "none"}, "notes_on_the_results": {"notes": ["Within 1.5 eV of the Fermi level the density of states, per eV and atom and averaged over about 0.1 eV, is highest (0.50) at +0.45 eV. Within 1.5 eV of the Fermi level it is lowest (0.22) at −0.45 eV."]}, "run_times": {"this_property": ["Our DFT code, r²SCAN single point with density of states (10 atoms, 324 k-points, 2,023-point k-mesh for the density of states): 24 s on 16 vCPUs (AMD EPYC)."]}}